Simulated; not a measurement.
{"formula": "Cu4ScTe4", "space_group": "I-42m", "property": "optical response and colour of a metal", "method": {"name": "r²SCAN", "program": "dft", "known_error": "In our tests on 21 metals, its reflectance near 633 nm missed the measured one by 4 percentage points in the median, but by 19 to 28 in copper, TiN and AuAl₂, and in an earlier test by 38 in VN."}, "notes": ["The spectrum is that of independent particles, without local fields or spin–orbit coupling. The free electrons' damping isn't calculated, but taken as 0.1 eV. The transitions between bands are smeared by 0.1 eV, and their lifetimes, which would smooth peaks and dips, are left out.", "A reflectance is a flat surface's at normal incidence, and the colour is that of its mirror reflection in daylight. They and ε are means over polarisations. The film is free-standing and has that mean ε, and the sunlight is AM1.5G. The sphere is far smaller than the wavelength, and a value for a range is a mean over photon energy.", "r²SCAN puts the filled d bands of Cu too high, so any transitions from them begin too low, in a true metal by some tenths of an eV.", "The lowest plasmon is taken as the first energy at which ε₁ rises through zero with an ε₂ under 2, or under 5 if that zero is sharp. The strongest peak of energy loss can lie far higher. Over 8 eV ε₁ often grazes zero, so the plasmon can be many eV wide, and another zero could have counted. Its energy hasn't been tested against measurement."], "values": {"unscreened_plasma_energy_of_free_electrons_eV": 2.56, "polarisation_of_plasmon_and_onset": "none, as they are those of the mean ε", "lowest_plasmon_eV": 15.13, "interband_onset_eV": null, "reflectance_percent": {"450 nm": 37, "550 nm": 34, "633 nm": 28, "650 nm": 27}, "permittivity_at_633_nm": {"ε1": 11, "ε2": 0.79}, "interband_ε2": {"0.5 eV": 13, "0.75 eV": 3.8, "1 eV": 2.0, "1.25 eV": 1.1, "1.5 eV": 0.72, "2 eV": 0.96, "3 eV": 11, "5 eV": 8.7}, "colour_CIELAB": {"L*": 65, "a*": -6, "b*": -4, "C*": 7}, "sunlight_absorbed_by_an_opaque_piece_percent": 69, "daylight_through_a_10_nm_film_percent": 53, "width_of_hyperbolic_range_eV": 0.0, "absorption_of_a_small_sphere_in_water_um2_per_um3": {"400 to 700 nm": 6.6, "700 to 1350 nm": 5.6}, "mean_interband_ε2_from_800_to_2500_nm": 3.0}, "structure": {"cell": {"a": 5.99, "c": 12.248}, "sites": [["Cu", "4c", 0, 0.5, 0], ["Cu", "4e", 0, 0, 0.2347], ["Sc", "2a", 0, 0, 0], ["Te", "8i", 0.2351, 0.2351, 0.371]], "relaxed_in": "r²SCAN", "starting_structure": "a calculated one from the Alexandria database"}, "ground_state": {"method": "r²SCAN", "program": "dft", "energy_above_hull_meV_per_atom": 54, "magnetic_order": "none"}, "notes_on_the_results": {"notes": ["The free electrons' plasma energy is 2.56 eV (2.6 across c and 2.5 along c). The mean ε₁ first rises through zero at 1.01 eV, but with an ε₂ of 2.5 that is too damped to count as a plasmon. With such a loss a zero counts only if its width is under a fifth of its energy, and this one's width is 0.28 eV, which depends on the assumed damping. The lowest zero that is sharp, or has little loss, is the plasmon at 15.13 eV.", "Up to 8 eV, the mean ε₂ of the transitions between bands has local peaks of 11 at 3.2 eV, 9.7 at 5.3 eV and 7.9 at 7.3 eV. It is already over 1 at 0.3 eV, the lowest energy that is looked at, so no onset is given. But it falls under 1 higher up. Counting only energies below 5 eV, it stays there longest from 1.27 eV, and that stretch ends at 2.01 eV. A clear window, in which it stays under 1 just above the plasmon, is looked for only where the plasmon lies under 5 eV.", "At 633 nm, depending on the polarisation, it reflects 27% across c and 30% along c, a contrast of 2 points by the unrounded values.", "Between 0.5 and 5 eV, a small sphere of it in water absorbs with its most prominent peak at 0.89 eV, where its cross-section for each volume is 24 μm² per μm³ and ε is −3.4 + 3.8i for the polarisation that absorbs most. By 5 eV that cross-section has risen further, to 35. The sphere's plasmon needs ε₁ near −3.5 and a small ε₂.", "From 5.47 eV to 5.85 eV, ε₁ is negative for one polarisation and positive for another, and that is the widest of several such stretches. But to count as hyperbolic it has to be larger in size than ε₂ in both, and no such range is 0.05 eV wide. Within that stretch it comes nearest at 5.57 eV, where ε is 0.93 + 8.9i across c and −1.0 + 9.3i along c."]}, "run_times": {"this_property": ["r²SCAN single point with independent-particle optics (9 atoms, 288 k-points, 144-point k-mesh for the optics, 143 bands, k·p interpolation between the k-points): 2.5 min on 4 vCPUs (Intel Xeon)."]}}